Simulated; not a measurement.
{"formula": "Ba4MgSi2N6", "space_group": "Fddd", "property": "point defect", "of": {"defect": "La on Ba's site", "site": ["Ba", "16g", 0.125, 0.125, 0.2938]}, "method": {"name": "HSE06 supercell at one k-point, with the atoms held where r²SCAN left them after a search in PBEsol, and corrected for its size", "program": "VASP 6.6.1, with our DFT code for the band gap and the permittivities, and pydefect 0.10.1 for the correction", "known_error": "Twenty donors' levels were 0.13 eV from measured ones on average, but the eight deeper than 0.1 eV were 0.3 off and the worst 1.2."}, "notes": ["Charges from +1 to −1 were calculated, in a supercell of 78 atoms whose images lie 11.4 Å apart. There, at one mean-value k-point, away from Γ, VASP relaxed eleven defect structures with PBEsol, and then, with r²SCAN, the best at each charge that the defect held. A relaxation stops, often at its first step in the second functional, once it is predicted to gain under 4 meV more in the first or 8 meV in the second, and that gain is counted. One that runs out of steps may have up to 50 meV left. The size correction (after Kumagai and Oba) uses a static permittivity of 19 to 26 by axis. Of two sites it is on the one that is lowest at a charge of +1, by 0.60 eV in PBEsol. Its other charges were started only there, and on another site its levels may differ.", "Only the nearest neighbours are listed, so longer bonds may be left out.", "The remaining notes are on the crystal's structure and ground state.", "The gap in r²SCAN is typically 20 to 30% too narrow, by our tests."], "caution": "Some of these results are doubtful; see the notes after them.", "values": {"host_band_gap_eV": 2.56, "stable_charges": [1, 0], "further_charges_may_be_stable": true, "transition_levels": [{"charges": "+1/0", "above_valence_band_eV": 2.53, "below_conduction_band_eV": 0.02, "kind": "shallow donor"}]}, "structure": {"origin_choice": 2, "cell": {"a": 7.89, "b": 11.363, "c": 20.414}, "sites": [["Ba", "16g", 0.125, 0.125, 0.2938], ["Ba", "16g", 0.125, 0.125, 0.4749], ["Mg", "8a", 0.125, 0.125, 0.125], ["Si", "16e", 0.4671, 0.125, 0.125], ["N", "16f", 0.125, 0.5099, 0.125], ["N", "32h", 0.0855, 0.3705, 0.4431]], "relaxed_in": "r²SCAN", "starting_structure": "a calculated one from the Materials Project"}, "ground_state": {"method": "r²SCAN", "program": "our DFT code", "energy_above_hull_meV_per_atom": 0, "magnetic_order": "none"}, "notes_on_the_results": {"notes": ["VASP then ran HSE06 on two of the defect's structures and on the perfect cell, with the atoms held. Those are the states that were stable in r²SCAN or might become so, with any other spin that lay lowest in PBEsol but that neither of the two could hold, and the hybrid hasn't tested any other charge. The valence-band top is the perfect cell's highest level, moved by r²SCAN's step from its k-point to the true top, and the gap of 2.6 eV is HSE06's by our DFT code.", "As the Fermi level rises through the gap, the defect's charge goes from +1 to 0. (+1/0) is shallow: no deeper state of its electron was found, and a hydrogen-like model with a calculated band mass of 0.81 free-electron masses binds it by roughly 0.024 eV. No negative state was found to be stable in the gap.", "Counting from the valence-band top, the study from r²SCAN's energies, in the same gap, has (+1/0) shallow, about 0.024 eV from the conduction-band bottom by a hydrogen-like model.", "At a charge of +1, it has 6 N at 2.38 to 3.17 Å, where Ba had 6 N at 2.64 to 3.00 Å, and lies 0.3 Å off the site.", "In HSE06 some of the charge is in a band at a charge of 0, so that state is left out.", "Where La has a partly filled d or f shell, its levels are less sure, since its structures and spins come from semilocal functionals, and a hybrid too can misplace such a shell. At a charge of −1 the extra electrons spread widely from each of the search's usual starting structures that settled in PBEsol, whose conduction band lies too low. So four distorted starting structures were relaxed again at a k-point where that band lies 0.31 eV higher. None gave a settled structure with those electrons localised in the gap. A DX centre isn't ruled out.", "These further numbers aren't settled. A state at a charge of 0 isn't counted, since some of the charge is in a band. If it is counted, then by HSE06's own states, at +1 and 0, (+1/0) lies 0.12 eV below the conduction-band bottom. The energy of so spread an electron depends on the cell. At its one k-point, the perfect crystal's lowest empty level lies 0.10 eV above the conduction-band bottom, and the electron gains up to 0.10 eV by exchange with itself.", "A shallow level's depth isn't the hybrid's own, since the model takes its mass and permittivity from the study in r²SCAN. HSE06 often makes so wide a gap too narrow, by a few tenths of an eV or, in the widest, by over 2 eV, so levels may lie further from one edge or both than is given, and one just inside the true gap may be missed."]}, "run_times": {"this_property": ["Our DFT code, r²SCAN single point (26 atoms, 24 k-points): 19 s on 4 vCPUs (AMD EPYC).", "Our DFT code, HSE06 single point with band energies (26 atoms, 24 k-points, bands at 3 k-points): 3.1 min on 16 vCPUs (AMD EPYC).", "Our DFT code, r²SCAN single point with band energies (26 atoms, 63 k-points, bands at 4 k-points): 8 s on 16 vCPUs (AMD EPYC).", "Our DFT code, r²SCAN DFPT Γ-point phonons, permittivity and Born charges with their ground state (26 atoms, 45 k-points, further k-points of its own for the field's response): 74 s on 16 vCPUs (AMD EPYC).", "pydefect, finite-size charge corrections, 11 runs: 2 to 4 s each on 4 vCPUs, summing to 25 s.", "Its runs, timed or not, include those on the perfect crystal, and the semilocal search for the defect's structures."]}}